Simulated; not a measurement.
{"formula": "CaY2Se3", "space_group": "P-3m1", "property": "plasma frequency and Fermi velocity", "method": {"name": "r²SCAN", "program": "The DFT code and BoltzTraP2 26.3.1", "known_error": "In our tests on 28 metals, its plasma frequencies missed the measured ones by 13% in the median and were mostly too high, most of all in the magnets Fe and FeSn, at 1.7 and 2.6 times the measured."}, "notes": ["BoltzTraP2 interpolated the bands from 2719 irreducible k-points. The sums over the Fermi surface are at 300 K, without spin–orbit coupling. The plasma frequency is Drude's, unscreened. All electrons are taken to have one mean free path λ, which isn't calculated. Correlations that make electrons heavier are left out."], "values": {"plasma_frequency_eV": 3.1, "rms_fermi_velocity_1e5_m_per_s": 5.19, "resistivity_times_mean_free_path_1e-16_ohm_m2": 30.2, "lowest_plasma_frequency_eV": 1.33, "highest_plasma_frequency_eV": 3.68, "resistivity_times_mean_free_path_along_best_axis_1e-16_ohm_m2": 21.9, "resistivity_times_mean_free_path_along_worst_axis_1e-16_ohm_m2": 125}, "structure": {"cell": {"a": 4.115, "c": 10.051}, "sites": [["Ca", "1a", 0, 0, 0], ["Y", "2d", "1/3", "2/3", 0.3465], ["Se", "1b", 0, 0, 0.5], ["Se", "2d", "1/3", "2/3", 0.8286]], "relaxed_in": "r²SCAN", "starting_structure": "a calculated one from the Open Quantum Materials Database"}, "ground_state": {"method": "r²SCAN", "program": "dft", "energy_above_hull_meV_per_atom": 0, "magnetic_order": "none"}, "notes_on_the_results": {"notes": ["The plasma frequency is 3.68 eV in the ab plane and 1.33 along c, with a root mean square of 3.10. On their own k-mesh, these sums have 0.34 states per eV and atom at the Fermi level.", "The resistivity times λ is 21.9 × 10⁻¹⁶ Ω m² in the ab plane and 125 along c, with a harmonic mean of 30.2."]}, "run_times": {"this_property": ["r²SCAN single point with band energies, 2 runs (6 atoms, 400 k-points): 13 s (bands at 68 k-points) and 15 s (bands at 168 k-points) on 4 vCPUs (AMD EPYC).", "r²SCAN single point with band energies, 7 runs (6 atoms, 400 k-points): from 7 s (bands at 362 k-points) to 29 s (bands at 2,719 k-points) on 16 vCPUs (AMD EPYC), summing to 86 s.", "BoltzTraP2, band interpolation and Boltzmann transport, 5 runs (6 atoms, 3 bands): from 5 s (68 irreducible k-points) to 42 s (2,719 irreducible k-points) on 4 vCPUs (Intel Xeon), summing to 70 s.", "Together these used 29 vCPU-minutes."]}}